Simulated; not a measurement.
{"formula": "Tb3ReO7", "space_group": "Amm2", "property": "infrared spectrum", "method": {"name": "r²SCAN, from the harmonic vibrations at Γ and the Born charges, with those charges from Berry phases, and with the electronic permittivity in HSE06", "program": "our DFT code", "known_error": "In our tests of r²SCAN on 200 measured infrared and Raman lines of 41 crystals, half of the frequencies were within 1.6% and nine in ten within 7%, soft ones worst, but no intensity was compared with a measurement; none of those tests used our PAW files with 4f in the core or was on a magnet."}, "notes": ["In our tests HSE06's electronic permittivity was 5% below the measured one in MnO, and 7 to 25% below PBEsol+U's in four oxides.", "By symmetry, the optical modes are 12A2, seen in Raman spectra alone; and 19A1 + 15B1 + 17B2, seen in both Raman and infrared spectra.", "Only a few kinds of bond are examined in naming a mode's motion, so it may also stretch others.", "The magnetic order has less symmetry than the atoms, and the modes are averaged over its domains, so any splitting that it causes is left out.", "The lines are at their harmonic, transverse frequencies. Stability away from Γ wasn't calculated. Intensities are areas, averaged over directions and for a mole of the formula as it's written. A relative one has the largest as 100, and is null where symmetry forbids the line. Brackets give the direction of the field that is absorbed. Only the main shares of the kinetic energy are given.", "The values leave out spin–orbit coupling.", "The remaining notes are on the crystal's structure and ground state.", "Tb is calculated as trivalent, with its 4f electrons held in the core, so their moment and levels are left out. Its PAW file is pslibrary's, regenerated with an added f projector that was set by agreement with VASP.", "Tb's filled 4f level can really lie above the anions' bands, and narrow the gap greatly.", "r²SCAN can choose the wrong magnetic order, or give one to a crystal that really has none."], "caution": "Some of these results are doubtful; see the notes after them.", "structure": {"cell": {"a": 7.385, "b": 10.467, "c": 7.446}, "sites": [["Tb", "4c", 0.247, 0, 0], ["Tb", "4d", 0, 0.222, 0.3356], ["Tb", "4e", 0.5, 0.2264, 0.749], ["Re", "4c", 0.2517, 0, 0.5435], ["O", "2a", 0, 0, 0.4537], ["O", "2b", 0.5, 0, 0.6489], ["O", "4d", 0, 0.1349, 0.0639], ["O", "4e", 0.5, 0.1323, 0.0239], ["O", "8f", 0.2119, 0.1259, 0.7421], ["O", "8f", 0.2925, 0.135, 0.3796]], "relaxed_in": "r²SCAN", "starting_structure": "a measured one from the Crystallography Open Database"}, "values": {"infrared_active_lines": 51, "strongest_line_cm-1": 291, "its_intensity_km_per_mol": 1683, "total_intensity_km_per_mol": 11303, "highest_polar_longitudinal_frequency_cm-1": 814, "lines": [{"frequency_cm-1": 74, "symmetry": "B2 (∥ b)", "relative_intensity": 3, "raman_active": true, "kinetic_energy": "Tb 65%, Re 24%"}, {"frequency_cm-1": 78, "symmetry": "A2", "relative_intensity": null, "raman_active": true, "kinetic_energy": "Tb 59%, O 41%"}, {"frequency_cm-1": 87, "symmetry": "B1 (∥ a)", "relative_intensity": 0, "raman_active": true, "kinetic_energy": "Tb 78%, Re 19%"}, {"frequency_cm-1": 90, "symmetry": "A2", "relative_intensity": null, "raman_active": true, "kinetic_energy": "Tb 73%, O 19%"}, {"frequency_cm-1": 91, "symmetry": "A1 (∥ c)", "relative_intensity": 0, "raman_active": true, "kinetic_energy": "Tb 88%"}, {"frequency_cm-1": 98, "symmetry": "A1 (∥ c)", "relative_intensity": 0, "raman_active": true, "kinetic_energy": "Tb 96%"}, {"frequency_cm-1": 105, "symmetry": "B1 (∥ a)", "relative_intensity": 1, "raman_active": true, "kinetic_energy": "Tb 82%"}, {"frequency_cm-1": 113, "symmetry": "B2 (∥ b)", "relative_intensity": 11, "raman_active": true, "kinetic_energy": "O 72%, Tb 26%"}, {"frequency_cm-1": 128, "symmetry": "B2 (∥ b)", "relative_intensity": 0, "raman_active": true, "kinetic_energy": "Tb 97%"}, {"frequency_cm-1": 129, "symmetry": "A2", "relative_intensity": null, "raman_active": true, "kinetic_energy": "Tb 68%, O 31%"}, {"frequency_cm-1": 129, "symmetry": "A1 (∥ c)", "relative_intensity": 0, "raman_active": true, "kinetic_energy": "Tb 85%"}, {"frequency_cm-1": 136, "symmetry": "A1 (∥ c)", "relative_intensity": 0, "raman_active": true, "kinetic_energy": "Tb 95%"}, {"frequency_cm-1": 140, "symmetry": "B1 (∥ a)", "relative_intensity": 2, "raman_active": true, "kinetic_energy": "Re 51%, Tb 44%"}, {"frequency_cm-1": 152, "symmetry": "B1 (∥ a)", "relative_intensity": 3, "raman_active": true, "kinetic_energy": "Re 50%, O 29%, Tb 22%"}, {"frequency_cm-1": 157, "symmetry": "A1 (∥ c)", "relative_intensity": 29, "raman_active": true, "kinetic_energy": "Tb 53%, O 29%, Re 18%"}, {"frequency_cm-1": 158, "symmetry": "A2", "relative_intensity": null, "raman_active": true, "kinetic_energy": "Re 62%, Tb 29%"}, {"frequency_cm-1": 168, "symmetry": "A2", "relative_intensity": null, "raman_active": true, "kinetic_energy": "Tb 64%, O 23%"}, {"frequency_cm-1": 173, "symmetry": "B1 (∥ a)", "relative_intensity": 0, "raman_active": true, "kinetic_energy": "Tb 95%"}, {"frequency_cm-1": 177, "symmetry": "B2 (∥ b)", "relative_intensity": 5, "raman_active": true, "kinetic_energy": "Tb 90%"}, {"frequency_cm-1": 179, "symmetry": "A1 (∥ c)", "relative_intensity": 1, "raman_active": true, "kinetic_energy": "Tb 90%"}, {"frequency_cm-1": 192, "symmetry": "B2 (∥ b)", "relative_intensity": 10, "raman_active": true, "kinetic_energy": "Tb 57%, Re 28%, O 15%"}, {"frequency_cm-1": 219, "symmetry": "A1 (∥ c)", "relative_intensity": 3, "raman_active": true, "kinetic_energy": "Re 85%"}, {"frequency_cm-1": 226, "symmetry": "B2 (∥ b)", "relative_intensity": 1, "raman_active": true, "kinetic_energy": "Tb 66%, O 34%"}, {"frequency_cm-1": 235, "symmetry": "B2 (∥ b)", "relative_intensity": 1, "raman_active": true, "kinetic_energy": "O 85%, Tb 15%"}, {"frequency_cm-1": 255, "symmetry": "A1 (∥ c)", "relative_intensity": 8, "raman_active": true, "kinetic_energy": "O 84%"}, {"frequency_cm-1": 266, "symmetry": "B1 (∥ a)", "relative_intensity": 62, "raman_active": true, "kinetic_energy": "O 85%"}, {"frequency_cm-1": 274, "symmetry": "A2", "relative_intensity": null, "raman_active": true, "kinetic_energy": "O 98%"}, {"frequency_cm-1": 287, "symmetry": "B1 (∥ a)", "relative_intensity": 12, "raman_active": true, "kinetic_energy": "O 83%"}, {"frequency_cm-1": 291, "symmetry": "B2 (∥ b)", "relative_intensity": 100, "raman_active": true, "kinetic_energy": "O 86%"}, {"frequency_cm-1": 293, "symmetry": "A1 (∥ c)", "relative_intensity": 32, "raman_active": true, "kinetic_energy": "O 86%"}, {"frequency_cm-1": 295, "symmetry": "B2 (∥ b)", "relative_intensity": 0, "raman_active": true, "kinetic_energy": "O 100%"}, {"frequency_cm-1": 307, "symmetry": "A2", "relative_intensity": null, "raman_active": true, "kinetic_energy": "O 93%"}, {"frequency_cm-1": 324, "symmetry": "A2", "relative_intensity": null, "raman_active": true, "kinetic_energy": "O 94%"}, {"frequency_cm-1": 326, "symmetry": "B2 (∥ b)", "relative_intensity": 0, "raman_active": true, "kinetic_energy": "O 95%"}, {"frequency_cm-1": 341, "symmetry": "B1 (∥ a)", "relative_intensity": 0, "raman_active": true, "kinetic_energy": "O 95%"}, {"frequency_cm-1": 349, "symmetry": "A2", "relative_intensity": null, "raman_active": true, "kinetic_energy": "O 99%"}, {"frequency_cm-1": 364, "symmetry": "A1 (∥ c)", "relative_intensity": 7, "raman_active": true, "kinetic_energy": "O 91%"}, {"frequency_cm-1": 364, "symmetry": "B2 (∥ b)", "relative_intensity": 28, "raman_active": true, "kinetic_energy": "O 87%"}, {"frequency_cm-1": 376, "symmetry": "B1 (∥ a)", "relative_intensity": 41, "raman_active": true, "kinetic_energy": "O 90%"}, {"frequency_cm-1": 377, "symmetry": "A2", "relative_intensity": null, "raman_active": true, "kinetic_energy": "O 99%"}, {"frequency_cm-1": 387, "symmetry": "B2 (∥ b)", "relative_intensity": 10, "raman_active": true, "kinetic_energy": "O 97%"}, {"frequency_cm-1": 394, "symmetry": "B2 (∥ b)", "relative_intensity": 7, "raman_active": true, "kinetic_energy": "O 99%"}, {"frequency_cm-1": 398, "symmetry": "A1 (∥ c)", "relative_intensity": 1, "raman_active": true, "kinetic_energy": "O 97%"}, {"frequency_cm-1": 404, "symmetry": "B1 (∥ a)", "relative_intensity": 3, "raman_active": true, "kinetic_energy": "O 98%"}, {"frequency_cm-1": 414, "symmetry": "A1 (∥ c)", "relative_intensity": 96, "raman_active": true, "kinetic_energy": "O 95%"}, {"frequency_cm-1": 431, "symmetry": "A1 (∥ c)", "relative_intensity": 3, "raman_active": true, "kinetic_energy": "O 98%"}, {"frequency_cm-1": 446, "symmetry": "A1 (∥ c)", "relative_intensity": 0, "raman_active": true, "kinetic_energy": "O 98%"}, {"frequency_cm-1": 479, "symmetry": "B1 (∥ a)", "relative_intensity": 0, "raman_active": true, "kinetic_energy": "O 99%"}, {"frequency_cm-1": 484, "symmetry": "A1 (∥ c)", "relative_intensity": 6, "raman_active": true, "kinetic_energy": "O 91%"}, {"frequency_cm-1": 486, "symmetry": "B2 (∥ b)", "relative_intensity": 15, "raman_active": true, "kinetic_energy": "O 99%"}, {"frequency_cm-1": 488, "symmetry": "A1 (∥ c)", "relative_intensity": 2, "raman_active": true, "kinetic_energy": "O 97%"}, {"frequency_cm-1": 512, "symmetry": "B2 (∥ b)", "relative_intensity": 2, "raman_active": true, "kinetic_energy": "O 98%"}, {"frequency_cm-1": 518, "symmetry": "A2", "relative_intensity": null, "raman_active": true, "kinetic_energy": "O 97%", "motion": "stretches Re–O"}, {"frequency_cm-1": 528, "symmetry": "B1 (∥ a)", "relative_intensity": 31, "raman_active": true, "kinetic_energy": "O 94%", "motion": "stretches Re–O"}, {"frequency_cm-1": 557, "symmetry": "A1 (∥ c)", "relative_intensity": 2, "raman_active": true, "kinetic_energy": "O 99%"}, {"frequency_cm-1": 592, "symmetry": "B2 (∥ b)", "relative_intensity": 28, "raman_active": true, "kinetic_energy": "O 99%"}, {"frequency_cm-1": 593, "symmetry": "A1 (∥ c)", "relative_intensity": 31, "raman_active": true, "kinetic_energy": "O 96%", "motion": "stretches Re–O"}, {"frequency_cm-1": 658, "symmetry": "B1 (∥ a)", "relative_intensity": 40, "raman_active": true, "kinetic_energy": "O 97%", "motion": "stretches Re–O"}, {"frequency_cm-1": 658, "symmetry": "A2", "relative_intensity": null, "raman_active": true, "kinetic_energy": "O 97%", "motion": "stretches Re–O"}, {"frequency_cm-1": 707, "symmetry": "B2 (∥ b)", "relative_intensity": 23, "raman_active": true, "kinetic_energy": "O 98%", "motion": "stretches Re–O"}, {"frequency_cm-1": 712, "symmetry": "B1 (∥ a)", "relative_intensity": 4, "raman_active": true, "kinetic_energy": "O 99%", "motion": "stretches Re–O"}, {"frequency_cm-1": 780, "symmetry": "A1 (∥ c)", "relative_intensity": 6, "raman_active": true, "kinetic_energy": "O 99%", "motion": "stretches Re–O"}, {"frequency_cm-1": 812, "symmetry": "B1 (∥ a)", "relative_intensity": 0, "raman_active": true, "kinetic_energy": "O 100%", "motion": "stretches Re–O"}]}, "ground_state": {"method": "r²SCAN", "program": "our DFT code", "energy_above_hull_meV_per_atom": 32, "magnetic_order_without_4f_moments": "antiferromagnetic"}, "notes_on_the_results": {"notes": ["The second strongest line, at 414 cm⁻¹, is 96% as strong as the strongest, so a small error could make them change places.", "The Born charges, as means over directions and each element's atoms, are 4.05 for Tb, 5.88 for Re and −2.57 for O. A line's dipole needn't follow from the mean Born charges, since their principal values run from −4.83 to −1.35 for O.", "The remaining notes are on the crystal's structure and ground state.", "The crystal's relaxation began in space group Cmcm with 22 atoms in the primitive cell, and didn't keep that symmetry.", "Against the structure on which the magnetic orders were first compared, the lowest one's relaxation strains the crystal by up to 2.5% and shifts atoms by up to 0.34 Å.", "Without a U, the gap in r²SCAN of a compound with moments on an open d shell can be several times too narrow.", "The ground state leaves out spin–orbit coupling, which is strong on Re, and can change or remove the moments, and with them the order and any gap."]}, "run_times": {"this_property": ["Our DFT code, r²SCAN finite-difference Γ-point phonons with their ground state (44 atoms, 75 k-points, spin-polarised): 5.2 h on 16 vCPUs (Intel Xeon).", "Our DFT code, r²SCAN single point with Berry-phase polarisation, 77 runs (44 atoms, 96 k-points, spin-polarised): 87 s to 9.8 min each on 16 vCPUs, summing to 5.7 h.", "Our DFT code, HSE06 single point (44 atoms, 24 k-points, spin-polarised): 60 min on 16 vCPUs (Intel Xeon).", "Our DFT code, HSE06 DFPT permittivity and Born charges with their ground state (44 atoms, 24 k-points, spin-polarised): 19 h on 32 vCPUs (Intel Xeon).", "Together these used 798 vCPU-hours."]}}